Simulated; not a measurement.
{"formula": "MnAuSb", "space_group": "F-43m", "property": "Mössbauer parameters", "of": {"nucleus": "121Sb"}, "method": {"name": "r²SCAN", "program": "dft", "known_error": "In our tests its isomer shifts missed 16 measured ones by 0.5 mm/s on average, and its quadrupole couplings missed 83 measured ones of various elements, three of them Sb's, by 10% in the median."}, "notes": ["The parameters are for atoms at rest. Velocities are for the γ ray of 37.13 keV.", "The hyperfine field rests on the calculated magnetic order, leaves out its orbital and dipolar parts, and isn't given as a value. At Sb in Pd₂MnSb it was 15% too large (Phys. Rev. C 13, OSTI 7362589).", "The isomer shift is against InSb, from the density at the nucleus by a straight line that is fitted to the measured shifts of 16 sites. In our tests that line put InSb itself at +0.47 mm/s, and not at zero. How well it ranks similar crystals hasn't been tested.", "The values leave out spin–orbit coupling.", "The remaining notes are on the crystal's structure and ground state.", "A crystal with this formula and space group has been made, but this one began from another, predicted structure, and needn't have the same arrangement of atoms.", "r²SCAN can give a metal moments that are too large, or that the real one lacks, and can choose the wrong order.", "r²SCAN's large moments on Mn made several metals' volumes over 5% too large in our tests."], "structure": {"cell": {"a": 6.336}, "sites": [["Mn", "4a", 0, 0, 0], ["Au", "4c", 0.25, 0.25, 0.25], ["Sb", "4d", 0.75, 0.75, 0.75]], "relaxed_in": "r²SCAN", "starting_structure": "a calculated one from the Open Quantum Materials Database"}, "values": {"sites": {"Sb": {"isomer_shift_mm_per_s": -0.62, "quadrupole_coupling_mm_per_s": 0, "contact_hyperfine_field_T": null}}}, "ground_state": {"method": "r²SCAN", "program": "dft", "energy_above_hull_meV_per_atom": 115, "magnetic_order": "ferromagnetic"}, "notes_on_the_results": {"notes": ["At Sb the calculation gives a contact hyperfine field of +35.8 T, counted as positive along the crystal's net spin moment.", "By Löwdin's projections, Sb's valence shell holds 1.78 s and 3.86 p electrons. These counts move charge from anions to cations, so they compare only between sites with like neighbours, and to about 0.03 electron. In a few test crystals an s electron was worth about −19 mm/s of shift, and a p electron +1.", "The remaining notes are on the crystal's structure and ground state.", "Another structure of this formula, a measured one (COD 1510238) in space group F-43m too but with its atoms arranged differently, lies 80 meV per atom below the crystal."]}, "run_times": {"this_property": ["r²SCAN single point with electric field gradients (3 atoms, 25×25×25 k-mesh, spin-polarised): 33 s on 16 vCPUs (Intel Xeon).", "r²SCAN single point with electric field gradients (3 atoms, 18×18×18 k-mesh, spin-polarised): 98 s on 4 vCPUs (Intel Xeon).", "r²SCAN single point (3 atoms, 16×16×16 k-mesh, spin-polarised): 36 s on 4 vCPUs (AMD EPYC).", "Together these used 18 vCPU-minutes."]}}